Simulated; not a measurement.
{"title": "The resistivity that dilute C adds to TaSi2", "method": "Plane-wave PAW DFT in our DFT code, at 570 eV with a Fermi–Dirac smearing of 0.1 eV. In a small cell of 72 sites, r²SCAN relaxed each defect from one or more shaken starts with no symmetry, and the lowest end was searched for lower electronic and magnetic states in each functional but LAK, which is run without spin, and only where r²SCAN finds no moment. A moment that gains under 0.01 eV is dropped. That form, and up to two within 0.2 eV of it, were then relaxed with their symmetry held in a large cell of 243 sites at the crystal's own lattice, which chose between them. The resistivity is that of a lone defect in the infinite metal, to all orders in the large cell's self-consistent potential (on 3×3×3 k-points), and is averaged over its equivalent sites and orientations. One at.% is one defect for each 100 of the crystal's atoms. PBEsol, RPBE and LAK take the same structure, scaled to their own volume of the crystal. It's the cold, dilute limit, with no phonons, clusters or Kondo effect, and with no spin–orbit coupling unless that is named.", "our tests": "In our r²SCAN tests on about ten symmetric defects in six good metals, a denser mesh or a smearing of 0.04 eV changed the resistivity by at most 2%, and a cell of half the size by at most 4% (or 5% for one very weak scatterer). On 28 impurities' places, about twice as many fresh starts of the same kinds found nothing lower by more than about 0.01 eV, but other kinds of start often did. The functionals' spread is no bound on the error. Every guest between the sites also had a separate search, which began with it in a host atom's place. That found a lower form for about one in twelve, all in compounds, and their records give that form or tell of it. About half of all the guests between the sites also had a wider search in VASP, which led to a form lower than ours for about 4% of them, so some of the rest probably have one too. Where H, B, C, N, O, F, P, S, Cl or Ar stands for a host atom, it was also searched from farther off that site. That found a lower form or pair at about one site in five, as their records say. Other guests had that search only in a few roomy hosts. About 600 of the searched sites also had a wider search in VASP, which led to a still lower form or pair at about 4% of them, so some of the rest probably have one too.", "lab check": "This method passed its lab check on elemental metals. The main method differed from the measured residual resistivities of 67 solutes and vacancies, in 12 elemental metals, by 30% on average, where our limit for passing is 35%. The 6 vacancies were off by a factor of 1.6 on average (5 too high), and the 12 solutes in cobalt by a factor of 1.6 on average (11 too low). The worst was a magnetic solute, too low by a factor of 4.9 in r²SCAN, but within a quarter in three other functionals. The main method differed from 6 less certain values, among them Ru's only two, by a factor of 2.3 on average. We found no measurement for Rh, Ir or a compound.", "host": {"formula": "TaSi2", "structure": "C40", "space group": "P6_222 (180)", "a, b and c in r²SCAN, Å": [4.776, 4.776, 6.56]}, "defects": [{"defect": "C between the sites", "the added resistivity in the dilute limit, in µΩ·cm per at.%, as a mean over directions": {"r²SCAN": 51.6, "PBEsol": 51.4, "RPBE": 52.5, "LAK": 51.5}, "the methods' range, as % of their mean": 2, "that resistivity along each axis, in r²SCAN": {"a": 57.4, "c": 40.0}, "that resistivity from the small cell, in r²SCAN": {"relaxed": 51.5, "relaxed, with spin–orbit coupling": 53.4}, "the relaxed defect, in r²SCAN": {"nearest atoms' distances from it, Å (and those of their sites in the perfect crystal)": ["2 Si at 1.77 (1.47)", "1 Ta at 2.00 (1.79)"], "largest move of a host atom, Å": 0.34, "swelling of the crystal at a fixed number of sites, Å³, from the stress": 12.0, "Bader charge, e": -2.49, "host atoms' median Bader charges, e": {"Ta": 0.94, "Si": -0.47}}, "search": {"starts": 11, "of which ended in this form": 1, "next lowest ends, in r²SCAN": [{"eV higher, in the large cell": 0.17, "nearest atoms": {"Si": 4}, "shortest distance, Å": 1.99}, {"eV higher, in the small cell": 0.25, "nearest atoms": {"Si": 3}, "shortest distance, Å": 1.77}, {"eV higher, in the small cell": 0.57, "nearest atoms": {"Si": 3, "Ta": 2}, "shortest distance, Å": 1.85}]}}, {"defect": "C bound to a vacancy on the Ta site", "the added resistivity in the dilute limit, in µΩ·cm per at.%, as a mean over directions": {"r²SCAN": 65.3, "PBEsol": 64.5, "RPBE": 63.7, "LAK": 63.2}, "the methods' range, as % of their mean": 3, "that resistivity along each axis, in r²SCAN": {"a": 76.6, "c": 42.5}, "that resistivity from the small cell, in r²SCAN": {"relaxed": 65.9, "with the host's atoms left on their sites": 67.4, "relaxed, with spin–orbit coupling": 66.1}, "the relaxed defect, in r²SCAN": {"nearest atoms' distances from it, Å (and those of their sites in the perfect crystal)": ["1 Si at 1.86 (1.58)", "1 Si at 1.93 (2.43)", "1 Si at 1.98 (2.19)", "1 Si at 1.99 (2.02)"], "largest move of a host atom, Å": 0.64, "distance from the site's middle, Å": 1.25, "swelling of the crystal at a fixed number of sites, Å³, from the stress": -0.6, "Bader charge, e": -2.66, "host atoms' median Bader charges, e": {"Ta": 0.94, "Si": -0.47}}, "search": {"starts": 11, "of which ended in this form": 1, "next lowest ends, in r²SCAN": [{"eV higher, in the large cell": 0.12, "nearest atoms": {"Si": 3}, "shortest distance, Å": 1.84}, {"eV higher, in the small cell": 0.21, "nearest atoms": {"Si": 4}, "shortest distance, Å": 1.9}, {"eV higher, in the small cell": 0.39, "nearest atoms": {"Si": 4}, "shortest distance, Å": 1.87}]}}, {"defect": "C on the Si site", "the added resistivity in the dilute limit, in µΩ·cm per at.%, as a mean over directions": {"r²SCAN": 16.3, "PBEsol": 15.9, "RPBE": 16.0, "LAK": 16.5}, "the methods' range, as % of their mean": 4, "that resistivity along each axis, in r²SCAN": {"a": 19.3, "c": 10.4}, "that resistivity from the small cell, in r²SCAN": {"relaxed": 15.2, "with the host's atoms left on their sites": 6.37, "relaxed, with spin–orbit coupling": 15.8}, "the relaxed defect, in r²SCAN": {"nearest atoms' distances from it, Å (and those of their sites in the perfect crystal)": ["2 Ta at 2.41 (2.57)", "2 Si at 2.55 (2.59)", "1 Ta at 2.60 (2.69)", "1 Si at 2.73 (2.75)", "2 Ta at 2.75 (2.79)", "2 Si at 2.79 (2.76)"], "largest move of a host atom, Å": 0.17, "distance from the site's middle, Å": 0.13, "swelling of the crystal at a fixed number of sites, Å³, from the stress": -6.7, "Bader charge, e": -1.21, "host atoms' median Bader charges, e": {"Ta": 0.94, "Si": -0.47}}, "search": {"starts": 7, "of which ended in this form": 7}}], "where it sits": {"about": "Each place's energy over the lowest one's, in eV, with any host atom that it replaces returned to the crystal. Vibrations are left out, and this doesn't say how much dissolves. The energies depend on the host's chemical potentials, and are given at the two outer bounds, where one of its own point defects costs nothing. A compound that forms a second phase first can stop an eV or more short of either. A functional is left out if those defects lack it, or if in it they would form by themselves. A place that is lowest at both bounds is lowest at any composition, and otherwise these don't settle it. From the small cell to the large one, the difference between the host's two chemical potentials moves in r²SCAN by about 0.3 eV at the bound that is rich in Si, so these energies may not have converged.", "at the bound that is rich in Ta": {"between the sites": {"r²SCAN": 1.09, "PBEsol": 1.25, "RPBE": 1.03}, "bound to a vacancy on the Ta site": {"r²SCAN": 4.3, "PBEsol": 4.39, "RPBE": 3.93}, "on the Si site": {"r²SCAN": 0.0, "PBEsol": 0.0, "RPBE": 0.0}}, "at the bound that is rich in Si": {"between the sites": {"r²SCAN": 0.94, "PBEsol": 1.0, "RPBE": 0.85}, "bound to a vacancy on the Ta site": {"r²SCAN": 0.0, "PBEsol": 0.0, "RPBE": 0.0}, "on the Si site": {"r²SCAN": 1.93, "PBEsol": 1.83, "RPBE": 1.7}}, "halfway between those": {"between the sites": {"r²SCAN": 0.05, "PBEsol": 0.21, "RPBE": 0.09}, "bound to a vacancy on the Ta site": {"r²SCAN": 1.19, "PBEsol": 1.28, "RPBE": 1.11}, "on the Si site": {"r²SCAN": 0.0, "PBEsol": 0.0, "RPBE": 0.0}}}, "series": ["The resistivity of C between the sites in conductors for wiring", "The resistivity of foreign atoms between the sites of TaSi2", "The resistivity of C in place of an atom in conductors for wiring", "The resistivity of foreign atoms on the Ta site of TaSi2", "The resistivity of foreign atoms on the Si site of TaSi2"], "structures, in r²SCAN": {"crystal": {"primitive vectors, Å": [[4.7755, 0.0, 0.0], [-2.3878, 4.1357, 0.0], [0.0, 0.0, 6.5604]], "atoms, Å": ["Ta -1.1939 2.0679 1.0934", "Ta 1.1939 2.0679 5.467", "Ta 2.3878 0 3.2802", "Si 2.3878 2.8239 3.2802", "Si -1.2517 3.4798 5.467", "Si 1.2517 3.4798 1.0934", "Si 0 1.3119 3.2802", "Si 3.6394 0.6559 5.467", "Si 1.1361 0.6559 1.0934"], "supercell, in primitive vectors": [[3, 0, 0], [0, 3, 0], [0, 0, 3]]}, "C between the sites": {"place in the crystal, Å": [-1.194, 2.068, 5.861], "nearest atoms, from there": ["C 0 0 0", "Si -0.161 1.646 -0.619", "Si 0.161 -1.646 -0.619", "Ta 0 0 1.999", "Ta 2.277 -0.003 -0.408", "Ta -2.277 0.003 -0.408", "Si 1.232 -0.746 -2.685", "Si -1.232 0.746 -2.685", "Si 2.322 -1.423 1.823", "Si -2.322 1.423 1.823", "Si -0.065 2.75 1.822", "Si 0.065 -2.75 1.822", "Si 2.442 1.417 1.812", "Si -2.442 -1.417 1.812", "Ta 1.21 2.1 -2.662", "Ta -1.21 -2.1 -2.662", "Si 2.372 -2.739 -0.38", "Si -2.372 2.739 -0.38", "Si 2.409 2.724 -0.394", "Si -2.409 -2.724 -0.394", "Ta -0.007 4.165 -0.382", "Ta 0.007 -4.165 -0.382", "Si 1.225 -0.782 4.067", "Si -1.225 0.782 4.067", "Si -1.2 3.424 -2.599", "Si 1.2 -3.424 -2.599"]}, "C bound to a vacancy on the Ta site": {"place in the crystal, Å": [-1.194, 2.068, 1.093], "nearest atoms, from there": ["C 0.331 -1.184 0.219", "Si -0.027 -1.048 -1.669", "Si 1.046 -0.535 1.95", "Si -0.014 1.331 -2.141", "Si -1.147 0.714 2.149", "Si -0.073 2.64 0.018", "Si -2.262 1.378 -0.009", "Si 2.285 -1.465 -0.031", "Si 2.424 1.408 -0.001", "Si -2.508 -1.398 -0.017", "Si 0.082 -3.021 0.081", "Ta -1.152 -2.018 2.116", "Ta 1.203 2.087 2.216", "Ta -2.42 0.002 -2.214", "Ta 2.416 0.011 -2.228", "Si 2.279 -2.734 -2.176", "Si -2.339 2.714 -2.19", "Si -1.185 3.387 2.195", "Si -2.409 -2.713 -2.184", "Si -3.569 -0.732 2.178", "Si 1.232 -3.405 2.221", "Si 2.443 2.713 -2.181", "Si 3.574 0.758 2.186", "Si 0.085 -1.396 4.334", "Si 1.158 -0.766 -4.346", "Si -1.175 0.742 -4.361", "Si -0.064 1.414 4.373"]}, "C on the Si site": {"place in the crystal, Å": [2.388, 2.824, 3.28], "nearest atoms, from there": ["C 0 -0.13 0", "Ta -1.129 -0.73 2.037", "Ta 1.129 -0.73 -2.037", "Si -1.128 0.644 -2.152", "Si 1.128 0.644 2.152", "Si 0 2.6 0", "Ta -2.363 1.273 0.005", "Ta 2.363 1.273 -0.005", "Ta 0 -2.727 0", "Si -2.421 -1.519 -0.033", "Si 2.421 -1.519 0.033", "Si -1.126 1.969 2.174", "Si 1.126 1.969 -2.174", "Si 1.279 -2.178 2.191", "Si -1.279 -2.178 -2.191", "Ta -1.198 3.376 -2.179", "Ta 1.198 3.376 2.179", "Ta -3.592 -0.755 -2.196", "Ta 3.592 -0.755 2.196", "Si -1.24 -3.474 2.17", "Si 1.24 -3.474 -2.17", "Si -3.638 0.657 2.176", "Si 3.638 0.657 -2.176", "Si -1.144 0.631 4.343", "Si 1.144 0.631 -4.343", "Ta -1.2 -0.755 -4.362", "Ta 1.2 -0.755 4.362"]}}, "run_times": ["r²SCAN relaxation of the perfect crystal in our DFT code (9 atoms): 12 s on 8 vCPUs (AMD EPYC).", "r²SCAN relaxations from several starts, without symmetry, in our DFT code, 3 runs (72 to 73 atoms): 2,361 to 4,402 s each on 16 vCPUs (Intel Xeon 6975P-C).", "r²SCAN relaxation in our DFT code, in which at least one calculation stopped for want of memory, 4 runs: 123 to 670 s each on 16 vCPUs (AMD EPYC, AMD EPYC 9755, Intel Xeon, Intel Xeon 6975P-C).", "r²SCAN relaxation in our DFT code, 4 runs (243 to 244 atoms): 26 to 44 s each on one H100.", "r²SCAN relaxation in our DFT code (244 atoms): 607 s on 16 vCPUs (Intel Xeon 6975P-C).", "r²SCAN search for lower electronic states in our DFT code, 3 runs (72 to 73 atoms): 395 to 1,688 s each on 16 vCPUs (AMD EPYC, Intel Xeon 6975P-C, Intel Xeon Platinum 8259CL).", "PBEsol stresses of the perfect crystal, for its volume, in our DFT code (9 atoms): 28 s on 8 vCPUs (AMD EPYC).", "PBEsol search for lower electronic states in our DFT code, 3 runs (72 to 73 atoms): 290 to 404 s each on 16 vCPUs (AMD EPYC, Intel Xeon, Intel Xeon 6975P-C).", "RPBE stresses of the perfect crystal, for its volume, in our DFT code (9 atoms): 27 s on 8 vCPUs (AMD EPYC).", "RPBE search for lower electronic states in our DFT code, 3 runs (72 to 73 atoms): 281 to 450 s each on 16 vCPUs (Intel Xeon 6975P-C).", "r²SCAN residual resistivity in our DFT code, in which at least one calculation stopped for want of memory, 2 runs: 88 to 752 s each on 16 vCPUs (AMD EPYC 9R45, Intel Xeon 6975P-C).", "r²SCAN residual resistivity in our DFT code, 2 runs (243 to 244 atoms): 34 to 50 s each on one H100.", "PBEsol residual resistivity in our DFT code, 2 runs (243 to 244 atoms): 652 to 861 s each on 16 vCPUs (Intel Xeon 6975P-C).", "RPBE residual resistivity in our DFT code, 2 runs (243 to 244 atoms): 711 to 838 s each on 16 vCPUs (Intel Xeon).", "LAK stresses of the perfect crystal, for its volume, in our DFT code (9 atoms): 35 s on 8 vCPUs (AMD EPYC).", "LAK residual resistivity in our DFT code, in which at least one calculation stopped for want of memory, 3 runs: 225 to 365 s each on 16 vCPUs (AMD EPYC 9755, Intel Xeon, Intel Xeon 6975P-C).", "LAK residual resistivity in our DFT code, 3 runs (243 to 244 atoms): 36 to 41 s each on one H100.", "r²SCAN residual resistivity in our DFT code, 6 runs (72 to 243 atoms): 199 to 1,238 s each on 16 vCPUs (AMD EPYC, AMD EPYC 9755, Intel Xeon).", "r²SCAN+SOC residual resistivity in our DFT code, in which at least one calculation stopped for want of memory, 3 runs: 95 to 352 s each on 16 vCPUs (AMD EPYC, AMD EPYC 9755, Intel Xeon).", "r²SCAN+SOC residual resistivity in our DFT code, 3 runs (72 to 73 atoms): 46 to 57 s each on one H100.", "r²SCAN single point on the perfect supercell in our DFT code, 2 runs (72 to 243 atoms): 21 to 67 s each on 16 vCPUs (AMD EPYC).", "PBEsol single point on the perfect supercell in our DFT code (243 atoms): 89 s on 16 vCPUs (AMD EPYC).", "RPBE single point on the perfect supercell in our DFT code (243 atoms): 66 s on 16 vCPUs (AMD EPYC).", "r²SCAN stresses of the perfect crystal, for its volume, in our DFT code (9 atoms): 31 s on 8 vCPUs (AMD EPYC).", "PBEsol residual resistivity in our DFT code, in which at least one calculation stopped for want of memory: 1,092 s on 16 vCPUs (Intel Xeon).", "PBEsol residual resistivity in our DFT code (243 atoms): 32 s on one H100.", "RPBE residual resistivity in our DFT code, in which at least one calculation stopped for want of memory: 598 s on 16 vCPUs (Intel Xeon).", "RPBE residual resistivity in our DFT code (243 atoms): 38 s on one H100."]}